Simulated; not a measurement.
{"formula": "MgSc6Te8", "space_group": "Fm-3m", "property": "electric field gradients and quadrupole couplings", "method": {"name": "r²SCAN+rVV10", "program": "dft", "known_error": "In our tests on 74 crystals, 83 quadrupole couplings of various elements lay typically 10% from the measured ones, and within 25% four times in five, though small ones can be far off."}, "notes": ["The gradients are for atoms at rest. Vzz is the tensor's principal value of largest size. A coupling is the size of eQVzz/h, for the isotope's tabulated quadrupole moment Q (Stone, IAEA, INDC(NDS)-0833, 2021). A site's number counts its element's sites in the structure's order.", "Spin–orbit coupling is left out, which can move the gradients at and beside Te. In our tests it moved some heavy elements' by next to nothing, and Bi's in Bi₂Se₃ by over half."], "caution": "Some of these results are doubtful; see the notes after them.", "structure": {"cell": {"a": 11.692}, "sites": [["Mg", "4a", 0, 0, 0], ["Sc", "24d", 0, 0.25, 0.25], ["Te", "8c", 0.25, 0.25, 0.25], ["Te", "24e", 0.2521, 0, 0]], "relaxed_in": "r²SCAN+rVV10", "starting_structure": "a calculated one from the Alexandria database"}, "values": {"sites": {"Mg": {"Vzz_1e21_V_per_m2": 0.0}, "Sc": {"Vzz_1e21_V_per_m2": -0.24, "asymmetry": 0.81, "Vzz_axis": "along ⟨110⟩", "isotope": "45Sc", "quadrupole_coupling_size_MHz": 1.29, "highest_NQR_line_MHz": 0.256}, "Te1": {"Vzz_1e21_V_per_m2": 0.0}, "Te2": {"Vzz_1e21_V_per_m2": -6.72, "asymmetry": 0.0}}}, "ground_state": {"method": "r²SCAN+rVV10", "program": "dft", "energy_above_hull_meV_per_atom": 65, "magnetic_order": "none"}, "notes_on_the_results": {"notes": ["At Te2, a coarser mesh of k-points may change the gradient by up to a quarter, or by 0.04 × 10²¹ V/m² where it is small.", "Where the asymmetry is near 1, Vzz's sign and axis say little."]}, "run_times": {"this_property": ["r²SCAN+rVV10 single point with electric field gradients (15 atoms, 8×8×8 k-mesh): 13 s on 16 vCPUs (Intel Xeon).", "r²SCAN+rVV10 single point with electric field gradients (15 atoms, 6×6×6 k-mesh): 42 s on 4 vCPUs (Intel Xeon).", "Together these used 6.3 vCPU-minutes."]}}